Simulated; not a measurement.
{"property": "hyperfine couplings of a paramagnetic defect, as ESR and ENDOR would see them", "host": "β-Ga₂O₃", "formula": "Ga2O3", "defect": "In on a site of Ga next to a vacancy of Ga", "symbol": "In_Ga–v_Ga", "charge": -2, "spin_S": "1/2", "lies_on": "site 1 of Ga's 2 kinds (4 O at a mean 1.84 Å in the crystal) and site 2 of Ga's 2 kinds (6 O at a mean 2.00 Å in the crystal)", "method": "Every coupling is calculated by DFT, and not measured, in the plane-wave PAW program VASP 6.6.1 (a patched build), with the tensors as in Szász, Hornos, Marsman and Gali (Phys. Rev. B 88, 075202). Each is under its method's name: the screened hybrid HSE06; DD-PBE0, an unscreened hybrid with a share of 1/ε∞ = 0.265 of exact exchange (with ε∞ from r²SCAN in our DFT code); the meta-GGA r²SCAN; or the GGA PBEsol. With less exact exchange a trapped carrier tends to spread further. The cell has 170 sites, on r²SCAN's lattice from our DFT code, with the Γ point alone, a cutoff of 405 eV and the PAW files Ga_d_GW, In_d and O. The starting structure and the spin came from an earlier search over sites, shapes and spins, in r²SCAN and HSE06 in our DFT code. HSE06 relaxed it at that spin, aiming at forces under 0.05 eV/Å. Each method was then made self-consistent at that one structure and spin, from HSE06's orbitals. The contact term includes VASP's perturbative term for the core's polarisation at O, which VASP finds with a GGA's potential in every method. It leaves out the frozen core's polarisation at Ga and In. The calculation is scalar-relativistic, with no spin–orbit coupling, and so has no g shift and no orbital term. It has no vibrations either. Nuclear spins, moments and abundances are from EasySpin's table, after Stone (IAEA INDC(NDS)-0658 and 0650).", "lab_check": "For nuclei other than transition-metal guests' own, the method passed its check against 73 measured couplings of 45 centres: HSE06's median error in a coupling's size was 7%, with 65 within 30%. DD-PBE0's was 7%, r²SCAN's 10% and PBEsol's 19%. HSE06's median error in 16 measured quadrupole couplings' sizes was 8%, and 58 of 71 centres had the point group of their source's model. Signs weren't checked, and many of the measured values were read from abstracts or from others' tables. Another 8 measured centres have no finished calculation.", "known_error": "In tests in HSE06 on a few centres, the largest coupling of the atom with the most spin changed by up to 7% in a cell twice as large (5 centres, in SiC, AlN, Si₃N₄ and HfO₂), by up to 3% with a higher cutoff and finer grids (9 centres), and by under 1% when relaxed further (10). In the first two of those tests, weaker couplings changed by up to 11% and 6%. All of those were at the Γ point. For five more centres in smaller cells of InGaZnO₄, In₂O₃ and ZnO, three of them at a mean-value point, the higher cutoff and finer grids changed none by over 4%. In narrower gaps the spin reaches further, and the errors are larger: for Se⁺ in Si, in PBEsol, 512 sites on a mesh changed the nearest Si's coupling by about 20%, and a weaker one by over a factor of two. Each PAW file was tested on a few small radicals or free ions, against all-electron X2C in PySCF in the same functional, with the coupling's operator by our own code. Each isotope below has VASP's error in a for the worst test with s-like spin, and for the worst with pure p or d spin, whose a comes from polarisation alone, where there was such a test. Those errors are percentages of the all-electron HSE06 value, and a positive one lies on the side away from zero. With p or d spin, much of r²SCAN's and PBEsol's difference from HSE06 in a is this error in the core's treatment, so b and the atoms' spins compare the functionals more fairly. The field gradients weren't tested in that way. Quadrupole couplings of B, Zn, Ga, Ge and In may be somewhat off. Searching 61 defects again, with three times the random moves, found a lower state at 7 of their 183 stable charges (4%).", "definitions": "Couplings are for H = S·A·I, with the state's whole spin S, and include the sign of the isotope's magnetic moment. The isotropic part a is the contact term. The axial part b is half of the dipolar principal value of largest size, so an axial tensor has a + 2b along its axis and a − b across it. At g = 2, 28.0 MHz splits a line by 1 mT. Vzz is the electric field gradient's principal value of largest size, and η is |Vxx − Vyy|/|Vzz|. In the methods other than HSE06, b and Vzz are from the principal values whose axes lie nearest to HSE06's. An atom's spin is the net spin, in electrons, of all the space that is nearer to it than to any other atom, so a vacancy's is shared among its neighbours. The parts by angular momentum are those within its PAW sphere, which misses much of a diffuse orbital and can take in some of a neighbour's. Places are in Å from the defect's middle. They and the axes are in the Cartesian frame of the primitive cell below. A small v is a vacancy.", "structure_in_HSE06": {"in_words": "One Ga lies between the sites, with 6 O at 1.87 to 2.19 Å. One Ga lies between the sites, with 6 O at 1.93 to 2.06 Å. One In lies on a 6-fold site of Ga, with 6 O at 2.08 to 2.23 Å. A 4-fold site of Ga is empty, 2.03 Å from the Ga, 1.93 Å from the Ga and 3.13 Å from the In. A 4-fold site of Ga is empty, 1.59 Å from the Ga, 4.57 Å from the Ga and 6.54 Å from the In. A 4-fold site of Ga is empty, 4.68 Å from the Ga, 1.68 Å from the Ga and 5.27 Å from the In. A host's atom between the sites, with an empty site beside it, has sometimes just swung aside, with its bonds whole.", "atoms_as_element_x_y_z_spin": ["Ga 0.95 0.01 -1.69 0.00", "Ga 0.19 -0.01 1.44 0.00", "In -3.65 0.00 0.23 0.00", "O 0.50 -1.37 -0.04 0.00", "O 0.51 1.38 -0.04 0.00", "O 2.66 0.00 -0.92 0.00", "O -0.19 1.45 2.64 0.01", "O -0.18 -1.48 2.64 0.01", "O 1.13 -1.50 -2.88 0.00", "O 1.13 1.50 -2.88 0.00", "O -0.91 0.01 -2.17 0.00", "O 2.16 0.00 1.61 0.00", "O 1.36 -0.03 4.83 0.93", "O -1.76 -0.01 1.19 0.00", "O 3.65 0.00 -4.07 0.00", "O -3.39 -1.67 -0.96 0.00", "O -3.41 1.69 -0.96 0.00", "O -5.76 0.00 -0.09 0.00", "O -3.94 -1.62 1.72 0.00", "O -3.95 1.62 1.74 0.00"]}, "spin_on_all_atoms_by_element": {"HSE06": {"Ga": -0.02, "In": 0.0, "O": 1.02}, "DD-PBE0": {"Ga": -0.02, "In": 0.0, "O": 1.02}, "r²SCAN": {"Ga": -0.02, "In": 0.0, "O": 1.02}, "PBEsol": {"Ga": -0.02, "In": 0.0, "O": 1.02}}, "isotopes": {"⁶⁹Ga": {"I": "3/2", "γ/2π_MHz/T": 10.248, "Q_barn": 0.171, "natural_abundance_percent": 60.108, "tests_on_radicals": {"with s-like spin": {"all_electron_a_in_HSE06_MHz": 1783, "VASP's_error_percent": {"HSE06": -1, "r²SCAN": -3, "PBEsol": 0}}, "with pure p spin": {"all_electron_a_in_HSE06_MHz": -310, "VASP's_error_percent": {"HSE06": 22, "r²SCAN": 31, "PBEsol": 5}}, "VASP's_error_in_b_in_HSE06_percent": -2}}, "¹¹⁵In": {"I": "9/2", "γ/2π_MHz/T": 9.386, "Q_barn": 0.77, "natural_abundance_percent": 95.71, "tests_on_radicals": {"with s-like spin": {"all_electron_a_in_HSE06_MHz": 3007, "VASP's_error_percent": {"HSE06": -3, "r²SCAN": 0, "PBEsol": 1}}, "with pure p spin": {"all_electron_a_in_HSE06_MHz": -489, "VASP's_error_percent": {"HSE06": -3, "r²SCAN": 2, "PBEsol": -2}}, "VASP's_error_in_b_in_HSE06_percent": 0}}, "¹⁷O": {"I": "5/2", "γ/2π_MHz/T": -5.774, "Q_barn": -0.0256, "natural_abundance_percent": 0.038, "tests_on_radicals": {"with s-like spin": {"all_electron_a_in_HSE06_MHz": -275, "VASP's_error_percent": {"HSE06": 3, "r²SCAN": 15, "PBEsol": 6}}, "with pure p spin": {"all_electron_a_in_HSE06_MHz": -58.8, "VASP's_error_percent": {"HSE06": 5, "r²SCAN": 69, "PBEsol": 19}}, "VASP's_error_in_b_in_HSE06_percent": 2}}}, "about_the_shells": "No symmetry was imposed on the runs. The approximate point group has those of the crystal's operations that keep the nearby atoms within 0.07 Å (0.2 Å in a flexible network, if its bonds match), and the main spins and their couplings within 15%, in HSE06 or on a mesh if one was run. Spins and tensors are averaged over it, since the supercell and its k-point often have less symmetry than the defect. Where they split like nuclei by more than that, the group found is too low. A shell is the nuclei of one element that lie about as far from the defect's middle and whose principal values match within about 5% of the largest, by symmetry or by chance. Its values are their mean, and its place, neighbours and axis are those of one of them. Only the defect's own atoms, those with the most spin and the most strongly coupled are given, and none that lies nearly as close to the defect's image in the next cell. The values are for one frozen structure, whose spin can be gathered on fewer atoms than ESR finds. A real centre that hops or tunnels between like distortions shows their average, and one on another of the host's sites may differ.", "approximate_point_group": "Cs", "shells": [{"nucleus": "⁶⁹Ga", "count": 1, "role": "the defect's own", "place_Å": "0.19 -0.01 1.44", "from_the_nearest_atom_with_the_most_spin_Å": 3.59, "neighbours": "6 O at 1.93 to 2.06 Å", "spin_on_each_atom": {"HSE06": 0.0, "DD-PBE0": 0.0, "r²SCAN": 0.0, "PBEsol": -0.001}, "isotropic_a_MHz": {"HSE06": -1.28, "DD-PBE0": -1.21, "r²SCAN": -3.01, "PBEsol": -8.04}, "axial_b_MHz": {"HSE06": 0.41, "DD-PBE0": 0.41, "r²SCAN": 0.43, "PBEsol": 0.42}, "principal_values_in_HSE06_MHz": [-1.73, -1.66, -0.45], "axis_of_b_in_HSE06": "0.29 0.00 0.96", "quadrupole_coupling_eQVzz/h_MHz": {"HSE06": 10.0, "DD-PBE0": 10.1, "r²SCAN": 9.69, "PBEsol": 9.64}, "η_in_HSE06": 0.41}, {"nucleus": "⁶⁹Ga", "count": 1, "role": "the defect's own", "place_Å": "0.95 0.01 -1.69", "from_the_nearest_atom_with_the_most_spin_Å": 6.53, "neighbours": "6 O at 1.87 to 2.19 Å", "spin_on_each_atom": {"HSE06": 0.0, "DD-PBE0": 0.0, "r²SCAN": 0.0, "PBEsol": 0.0}, "isotropic_a_MHz": {"HSE06": -0.6, "DD-PBE0": -0.57, "r²SCAN": -1.25, "PBEsol": -4.96}, "axial_b_MHz": {"HSE06": 0.08, "DD-PBE0": 0.07, "r²SCAN": 0.09, "PBEsol": 0.14}, "principal_values_in_HSE06_MHz": [-0.7, -0.65, -0.45], "axis_of_b_in_HSE06": "0.00 0.00 1.00", "quadrupole_coupling_eQVzz/h_MHz": {"HSE06": -36.9, "DD-PBE0": -37.1, "r²SCAN": -35.6, "PBEsol": -34.7}, "η_in_HSE06": 0.59}, {"nucleus": "¹¹⁵In", "count": 1, "role": "the defect's own", "place_Å": "-3.65 0.00 0.23", "from_the_nearest_atom_with_the_most_spin_Å": 6.8, "neighbours": "6 O at 2.08 to 2.23 Å", "spin_on_each_atom": {"HSE06": 0.0, "DD-PBE0": 0.0, "r²SCAN": 0.0, "PBEsol": 0.0}, "isotropic_a_MHz": {"HSE06": -0.33, "DD-PBE0": -0.29, "r²SCAN": -0.7, "PBEsol": -1.42}, "axial_b_MHz": {"HSE06": 0.04, "DD-PBE0": 0.04, "r²SCAN": 0.05, "PBEsol": 0.11}, "principal_values_in_HSE06_MHz": [-0.37, -0.37, -0.25], "quadrupole_coupling_eQVzz/h_MHz": {"HSE06": 133, "DD-PBE0": 133, "r²SCAN": 125, "PBEsol": 126}, "η_in_HSE06": 0.59}, {"nucleus": "¹⁷O", "count": 1, "role": "the one with the most spin in HSE06", "place_Å": "1.36 -0.03 4.83", "neighbours": "2 Ga at 1.97 to 1.98 Å", "spin_on_each_atom": {"HSE06": 0.93, "DD-PBE0": 0.934, "r²SCAN": 0.886, "PBEsol": 0.749}, "spin_in_its_sphere_in_HSE06": {"s": 0.013, "p": 0.732}, "isotropic_a_MHz": {"HSE06": -46.7, "DD-PBE0": -48.1, "r²SCAN": -101, "PBEsol": -26.2}, "core's_part_of_a_in_HSE06_MHz": 116, "axial_b_MHz": {"HSE06": -135, "DD-PBE0": -136, "r²SCAN": -130, "PBEsol": -108}, "principal_values_in_HSE06_MHz": [-317, 89.7, 87.3], "axis_of_b_in_HSE06": "0.81 0.00 0.58", "quadrupole_coupling_eQVzz/h_MHz": {"HSE06": -14.7, "DD-PBE0": -14.8, "r²SCAN": -13.8, "PBEsol": -10.6}, "η_in_HSE06": 0.31}, {"nucleus": "⁶⁹Ga", "count": 2, "place_Å": "0.91 1.54 5.94", "from_the_nearest_atom_with_the_most_spin_Å": 1.97, "neighbours": "6 O at 1.91 to 2.11 Å", "spin_on_each_atom": {"HSE06": -0.007, "DD-PBE0": -0.007, "r²SCAN": -0.008, "PBEsol": -0.006}, "spin_in_its_sphere_in_HSE06": {"s": -0.005, "p": -0.008, "d": 0.001}, "isotropic_a_MHz": {"HSE06": -85.1, "DD-PBE0": -84.4, "r²SCAN": -89.8, "PBEsol": -91.6}, "axial_b_MHz": {"HSE06": -0.67, "DD-PBE0": -0.69, "r²SCAN": -0.78, "PBEsol": -0.32}, "principal_values_in_HSE06_MHz": [-86.4, -84.7, -84.1], "axis_of_b_in_HSE06": "0.03 0.76 0.65", "quadrupole_coupling_eQVzz/h_MHz": {"HSE06": 12.0, "DD-PBE0": 12.1, "r²SCAN": 11.5, "PBEsol": 11.6}, "η_in_HSE06": 0.38}, {"nucleus": "¹⁷O", "count": 2, "place_Å": "2.80 1.49 6.58", "from_the_nearest_atom_with_the_most_spin_Å": 2.72, "neighbours": "4 Ga at 1.87 to 2.10 Å", "spin_on_each_atom": {"HSE06": 0.026, "DD-PBE0": 0.025, "r²SCAN": 0.033, "PBEsol": 0.044}, "spin_in_its_sphere_in_HSE06": {"s": 0.001, "p": 0.023}, "isotropic_a_MHz": {"HSE06": -4.25, "DD-PBE0": -4.42, "r²SCAN": -5.28, "PBEsol": -1.89}, "core's_part_of_a_in_HSE06_MHz": 3.93, "axial_b_MHz": {"HSE06": -5.03, "DD-PBE0": -4.89, "r²SCAN": -6.28, "PBEsol": -7.59}, "principal_values_in_HSE06_MHz": [-14.3, 0.83, 0.71], "axis_of_b_in_HSE06": "0.49 0.54 0.69", "quadrupole_coupling_eQVzz/h_MHz": {"HSE06": -2.33, "DD-PBE0": -2.33, "r²SCAN": -2.18, "PBEsol": -2.18}, "η_in_HSE06": 0.34}, {"nucleus": "⁶⁹Ga", "count": 1, "place_Å": "-0.60 -0.03 8.64", "from_the_nearest_atom_with_the_most_spin_Å": 4.29, "neighbours": "4 O at 1.83 to 1.87 Å", "spin_on_each_atom": {"HSE06": 0.0, "DD-PBE0": 0.0, "r²SCAN": 0.0, "PBEsol": 0.0}, "isotropic_a_MHz": {"HSE06": -4.15, "DD-PBE0": -3.97, "r²SCAN": -5.87, "PBEsol": -7.39}, "axial_b_MHz": {"HSE06": 0.37, "DD-PBE0": 0.37, "r²SCAN": 0.42, "PBEsol": 0.46}, "principal_values_in_HSE06_MHz": [-4.55, -4.51, -3.4], "axis_of_b_in_HSE06": "-0.53 0.00 0.85", "quadrupole_coupling_eQVzz/h_MHz": {"HSE06": 14.4, "DD-PBE0": 14.4, "r²SCAN": 13.9, "PBEsol": 13.7}, "η_in_HSE06": 0.62}, {"nucleus": "⁶⁹Ga", "count": 2, "place_Å": "4.18 -1.52 5.32", "from_the_nearest_atom_with_the_most_spin_Å": 3.23, "neighbours": "4 O at 1.83 to 1.87 Å", "spin_on_each_atom": {"HSE06": -0.001, "DD-PBE0": -0.001, "r²SCAN": -0.001, "PBEsol": -0.001}, "isotropic_a_MHz": {"HSE06": -3.16, "DD-PBE0": -3.11, "r²SCAN": -3.74, "PBEsol": -4.95}, "axial_b_MHz": {"HSE06": 0.42, "DD-PBE0": 0.42, "r²SCAN": 0.41, "PBEsol": 0.39}, "principal_values_in_HSE06_MHz": [-3.7, -3.46, -2.33], "axis_of_b_in_HSE06": "0.83 -0.50 0.26", "quadrupole_coupling_eQVzz/h_MHz": {"HSE06": 15.2, "DD-PBE0": 15.2, "r²SCAN": 14.9, "PBEsol": 15.0}, "η_in_HSE06": 0.34}], "agreement_between_methods": {"about": "Each is against HSE06. The overlap is 1 − Σ|s − s′|/Σ(|s| + |s′|) over all atoms, and is 1 where their spins are the same. The counts and the mean are over the shells above that have a principal value of 5 MHz or more in HSE06, and the mean is of the changes' sizes, in the principal value whose axis lies nearest to that of HSE06's largest. DD-PBE0 has nearly HSE06's share of exact exchange in this host, so their agreement is little test.", "DD-PBE0": {"overlap_of_the_atoms'_spins": 1.0, "shells_with_the_same_sign_of_a": "3 of 3", "same_strongest_shell": true, "mean_change_in_the_largest_principal_value_percent": 1}, "r²SCAN": {"overlap_of_the_atoms'_spins": 0.95, "shells_with_the_same_sign_of_a": "3 of 3", "same_strongest_shell": true, "mean_change_in_the_largest_principal_value_percent": 15}, "PBEsol": {"overlap_of_the_atoms'_spins": 0.82, "shells_with_the_same_sign_of_a": "3 of 3", "same_strongest_shell": true, "mean_change_in_the_largest_principal_value_percent": 16}}, "host_crystal": {"space_group": "C2/m", "primitive_cell_Å": ["0.0000 3.0398 0.0000", "-1.3888 0.0000 5.6410", "6.1283 -1.5199 0.0022"], "supercell_matrix": [[-2, -2, -1], [-4, 1, 0], [1, -1, -2]], "nearest_image_Å": 12.6}, "run_times": ["a rough start in PBEsol or PBEsol+U, an HSE06 relaxation, and the couplings in HSE06 and then in the three other methods, in VASP (169 atoms): 6,301 s on 32 vCPUs (Intel Xeon)."]}